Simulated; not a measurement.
{"formula": "Sc(TeO3)F", "space_group": "Pnna", "property": "point defect", "of": {"defect": "O on F's site"}, "method": {"name": "r²SCAN supercell at one k-point, searched from several starting structures in PBEsol, corrected for its size, and set against HSE06's band edges", "program": "VASP 6.6.1, with our DFT code for the band edges and the permittivity, and pydefect 0.10.1 for the correction", "known_error": "This sort of defect wasn't checked systematically, but donors' levels deeper than 0.1 eV were 0.4 eV from measured ones on average, and anion vacancies' 0.6 eV, and localised holes were up to 0.8 eV too deep; formation energies were 0.5 eV off for Schottky and Frenkel pairs, nearly all in halides, and a like calculation of neutral oxygen vacancies was 0.8 eV off."}, "notes": ["Charges from +1 to −1 were calculated, in a supercell of 192 atoms whose images lie 11.6 Å apart. There, at one mean-value k-point, away from Γ, VASP relaxed ten defect structures with PBEsol, and then, with r²SCAN, the best at each charge that the defect held. A relaxation stops, often at its first step in the second functional, once it is predicted to gain under 4 meV more in the first or 8 meV in the second, and that gain is counted. One that runs out of steps may have up to 50 meV left. The size correction (after Kumagai and Oba) uses a static permittivity taken as 11.1 to 14.3 by axis. In our DFT code's perturbation theory with r²SCAN a polar vibration is too near zero in frequency to fix the permittivity, and that vibration is taken as real and very soft.", "The remaining notes are on the crystal's structure and ground state.", "The gap in r²SCAN is typically 20 to 30% too narrow, by our tests."], "caution": "Some of these results are doubtful; see the notes after them.", "values": {"host_band_gap_eV": 4.59, "stable_charges": [0, -1], "further_charges_may_be_stable": true, "transition_levels": [{"charges": "0/-1", "above_valence_band_eV": 1.14, "below_conduction_band_eV": 3.46, "kind": "hole localised at the defect"}], "formation_energy_with_fermi_level_at_valence_band_top_eV": {"0": 1.55, "-1": 2.68}, "formation_energy_with_fermi_level_in_mid_gap_eV": 0.39, "growth_for_these_energies": {"favours_the_defect": "most", "chemical_potentials_from_elements_at_0_K_eV": {"O": -1.1, "F": -2.95}, "in_equilibrium_with": ["solid TeO₂ from the Materials Project", "solid Sc₂TeO₆ from the Materials Project"]}, "opposite_growth": {"chemical_potentials_from_elements_at_0_K_eV": {"O": -1.59, "F": -3.11}, "in_equilibrium_with": ["elemental Te", "solid ScF₃ from the Materials Project", "solid TeO₂ from the Materials Project"], "adds_to_formation_energy_eV": 0.33}, "unpaired_electrons": {"0": 1, "-1": 0}, "capture_of_a_carrier": {"charge_before": 0, "captures": "electron", "zero_phonon_line_eV": 3.46, "relaxation_energy_eV": 1.33, "mean_phonon_energy_meV": 55, "huang_rhys_factor": 24.4, "classical_barrier_to_nonradiative_capture_eV": 0.84, "emission_peak_if_radiative_eV": 2.12, "emission_width_at_300_K_eV": 0.72}}, "structure": {"cell": {"a": 5.796, "b": 22.125, "c": 5.538}, "sites": [["Sc", "4c", 0.25, 0, 0.1776], ["Sc", "4d", 0.072, 0.25, 0.25], ["Te", "8e", 0.2067, 0.6076, 0.8046], ["O", "8e", 0.0455, 0.1606, 0.3508], ["O", "8e", 0.0561, 0.5505, 0.5948], ["O", "8e", 0.1367, 0.5608, 0.0749], ["F", "8e", 0.1849, 0.7315, 0.5019]], "relaxed_in": "r²SCAN", "starting_structure": "a measured one from the Crystallography Open Database"}, "ground_state": {"method": "r²SCAN", "program": "our DFT code", "energy_above_hull_meV_per_atom": 0, "magnetic_order": "none"}, "notes_on_the_results": {"notes": ["Aligned by the mean electrostatic potential, HSE06's valence-band top lies 0.50 eV below r²SCAN's, and its conduction-band bottom 0.38 eV above r²SCAN's, whose gap is 3.72 eV with the supercell's settings. These values leave out spin–orbit coupling, which narrows the ground state's gap by 0.02 eV. Unless it is said below, a deep level stays put while those edges move, so its depth changes by that edge's shift.", "At the level (0/−1) the hole is localised on a single O (one with 2 Sc neighbours). Its energy is taken from the orbital that it empties, in the distorted cell with that orbital filled, since r²SCAN would spread it out, and moves with the valence-band top from r²SCAN to HSE06. It isn't known whether the defect can turn positive, since no starting structure put a second hole into the first one's distortion.", "At a charge of −1, it has 2 Sc at 1.92 Å, where F had 2 Sc at 2.02 to 2.07 Å. At a charge of 0 the defect has the localised hole. 77% of its orbital is on one O, with 7% on another O nearby. The first O's 2 bonds to Sc, of 1.92 Å, lengthen by 0.13 Å. The angle between those two bonds opens from 149° to 167°.", "At a charge of 0 the defect can capture an electron from the conduction-band bottom, which frees 3.46 eV. The atoms then move, by 3.9 amu^½ Å in mass-weighted distance, and give 1.33 eV to phonons, so the emission peaks at 2.12 eV. Of that relaxation, 0.20 eV is the correction for the cell's size, mostly for the ions' polarisation beyond it. The motion and its forces are only those within the cell. By the forces that set off that motion, the phonons' mean energy is 55 meV, and so the Huang–Rhys factor is 24. That makes the band 0.64 eV wide at half its height in the cold, and 0.72 eV at 300 K. The two states' parabolas cross 0.84 eV up, which is the classical barrier to capture without light. Any error in HSE06's gap passes into these energies. Stiff modes rule the phonons' mean energy, so the Huang–Rhys factor is a lower bound. The electron is taken from its band's edge, though by this method it first traps itself in this crystal, by 0.76 eV, which would lower the zero-phonon line by as much. In our tests in GaN, this method's emission peaks were 0.15 to 0.9 eV too low.", "By this method a hole also traps itself in the perfect crystal, by 0.59 eV, so no more than the rest of its depth binds it to the defect.", "With the Fermi level at the valence-band top, the formation energy is 3.86 eV at a charge of +1. By these runs that charge is never stable, and in a larger cell the defect may not keep it.", "F₂ and O₂ are taken as no richer than at 1000 K and 1 bar, and all else is at 0 K. With the Fermi level less than 1.91 eV below the conduction-band bottom its energy is below zero, so it would form until it had pushed the Fermi level back.", "Only the nearest neighbours are listed, so longer bonds may be left out. HSE06 often makes so wide a gap too narrow, by a few tenths of an eV or, in the widest, by over 2 eV, so levels may lie further from one edge or both than is given, and one just inside the true gap may be missed. The edges' error also passes into the formation energies of charged states, and of those with a shallow or localised carrier."]}, "run_times": {"this_property": ["Our DFT code, r²SCAN single point (48 atoms, 18 k-points): 24 s on 4 vCPUs (Intel Xeon).", "Our DFT code, HSE06 single point with band energies (48 atoms, 12 k-points, bands at 1 k-point): 3.4 min on 32 vCPUs (Intel Xeon).", "Our DFT code, r²SCAN single point with band energies (48 atoms, 30 k-points, bands at 4 k-points): 24 s on 16 vCPUs (Intel Xeon).", "Our DFT code, r²SCAN DFPT Γ-point phonons, permittivity and Born charges with their ground state (48 atoms, 18 k-points, further k-points of its own for the field's response): 3.6 min on 16 vCPUs (AMD EPYC).", "pydefect, finite-size charge corrections, 18 runs: 2 to 7 s each on 4 vCPUs, summing to 65 s.", "Its runs, timed or not, include those on the perfect crystal, and any on an element, but not those behind its hull of competing phases."]}}